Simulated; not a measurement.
{"formula": "Ca2NiZn2", "space_group": "Ibam", "property": "plasma frequency and Fermi velocity", "method": {"name": "r²SCAN", "program": "The DFT code and BoltzTraP2 26.3.1", "known_error": "In our tests on 28 metals, its plasma frequencies missed the measured ones by 13% in the median and were mostly too high, most of all in the magnets Fe and FeSn, at 1.7 and 2.6 times the measured."}, "notes": ["BoltzTraP2 interpolated the bands from 2921 irreducible k-points. The sums over the Fermi surface are at 300 K, without spin–orbit coupling. The plasma frequency is Drude's, unscreened. All electrons are taken to have one mean free path λ, which isn't calculated. Correlations that make electrons heavier are left out."], "structure": {"cell": {"a": 6.323, "b": 12.53, "c": 5.978}, "sites": [["Ca", "8j", 0.2041, 0.3579, 0], ["Ni", "4a", 0, 0, 0.25], ["Zn", "8j", 0.2029, 0.1062, 0]], "relaxed_in": "r²SCAN", "starting_structure": "a calculated one from the Alexandria database"}, "values": {"plasma_frequency_eV": 2.28, "rms_fermi_velocity_1e5_m_per_s": 3.45, "resistivity_times_mean_free_path_1e-16_ohm_m2": 35.0, "lowest_plasma_frequency_eV": 1.89, "highest_plasma_frequency_eV": 2.89, "resistivity_times_mean_free_path_along_best_axis_1e-16_ohm_m2": 22.7, "resistivity_times_mean_free_path_along_worst_axis_1e-16_ohm_m2": 49.9}, "ground_state": {"method": "r²SCAN", "program": "dft", "energy_above_hull_meV_per_atom": 67, "magnetic_order": "none"}, "notes_on_the_results": {"notes": ["The plasma frequency is 2.89 eV along c, 1.91 along b and 1.89 along a, with a root mean square of 2.28. On their own k-mesh, these sums have 0.40 states per eV and atom at the Fermi level.", "The resistivity times λ is 22.7 × 10⁻¹⁶ Ω m² along c, 46.4 along b and 49.9 along a, with a harmonic mean of 35.0.", "The remaining notes are on the crystal's structure and ground state.", "Another structure of this formula, one from Alexandria in space group C2/m, lies 57 meV per atom below the crystal."]}, "run_times": {"this_property": ["r²SCAN single point with band energies, 10 runs (10 atoms, 200 k-points): from 9 s (bands at 320 k-points) to 57 s (bands at 1,461 k-points) on 16 vCPUs, summing to 4.2 min.", "BoltzTraP2, band interpolation and Boltzmann transport, 5 runs (10 atoms, 6 bands): from 4 s (65 irreducible k-points) to 46 s (2,921 irreducible k-points) on 4 vCPUs (AMD EPYC), summing to 69 s.", "Together these used 72 vCPU-minutes."]}}